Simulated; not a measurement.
{"formula": "TiGe2O6", "space_group": "C2/c", "property": "band gap", "method": {"name": "HSE06, without phonons or spin–orbit coupling, but for the values that name the coupling", "program": "dft", "known_error": "In our tests on 35 oxides of early transition metals to which it gave over 4 eV, HSE06's gap was always wider than the measured one, mostly an edge of absorption, by 1.0 eV on average."}, "notes": ["HSE06's band edges were sought on its k-mesh, at points where the ground state's bands lie at or near their edges, and where its own levels pointed to a narrower gap. So a place that symmetry doesn't fix is usually taken from those bands, and is only rough.", "Coordinates of k are in the reciprocal axes of the conventional cell."], "structure": {"cell": {"a": 9.968, "b": 8.891, "c": 5.554, "beta": 109.84}, "sites": [["Ti", "4e", 0, 0.102, 0.25], ["Ge", "8f", 0.2049, 0.4139, 0.2571], ["O", "8f", 0.1075, 0.0681, 0.6252], ["O", "8f", 0.1346, 0.4769, 0.9444], ["O", "8f", 0.1418, 0.23, 0.2447]], "relaxed_in": "r²SCAN", "starting_structure": "a calculated one from the Alexandria database"}, "values": {"band_gap_eV": 5.13, "gap_type": "indirect", "valence_top_at": "zone-boundary point k = (1, 0, 0)", "conduction_bottom_at": "near k = (0, 0.62, 0)", "least_direct_gap_eV": 5.19, "least_direct_gap_at": "zone-boundary point k = (1, 0, 0)", "band_gap_with_spin_orbit_eV": 5.13}, "ground_state": {"method": "r²SCAN", "program": "dft", "energy_above_hull_meV_per_atom": 51, "band_gap_eV": 3.81, "magnetic_order": "none"}, "notes_on_the_results": {"notes": ["At their nearest, the two edges' k-points lie 0.27 Å⁻¹ apart.", "Spin–orbit coupling doesn't change the gap in r²SCAN on this structure, and so is taken not to change HSE06's."]}, "run_times": {"this_property": ["HSE06 single point with band energies (18 atoms, 30 k-points, bands at 3 k-points): 63 s on 16 vCPUs (AMD EPYC).", "r²SCAN+SOC single point with band energies (18 atoms, 36 k-points, with a search for the band edges): 3.3 min on 16 vCPUs (AMD EPYC).", "Together these used 70 vCPU-minutes.", "Of these, the runs added for a study of the band edges with spin–orbit coupling used 53 vCPU-minutes."]}}